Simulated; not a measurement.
{"material": "amorphous La₄₈Al₂₃Si₁₉Hf₁₀ oxide", "family": "amorphous high-κ oxides", "design": {"base": "La", "second": "Si", "second_percent": 19, "third": "Hf", "third_percent": 10, "fourth": "Al", "fourth_percent": 23, "nitrogen": 0}, "nominal_atomic_percent": {"Al": 8.7, "Hf": 3.78, "La": 18.15, "O": 62.19, "Si": 7.18}, "method": "One cell of this glass, which learned potentials quenched from the melt and DFT then relaxed. One cell's values scatter about the glass's. Springs kept the hot anions from pairing. So fast a quench leaves more disorder than a real glass has, and the composition may really crystallise or unmix. VASP then calculated the cells in r²SCAN+rVV10 at one k-point, without spin. A cell counts as relaxed if no force is over 0.15 eV/Å. A learned potential proposes how the ions follow a strain or a field, and directions in which it slides are pinned. That can leave one cell's modulus a fifth too high. The moduli are Voigt's averages, an upper bound. Neighbours are counted within 1.32 times the cation's usual distance to its three nearest anions, and their means are over the cations. The mean bond length averages each kind of bond's median. The formation energy is from the elements' crystals and molecules, whose runs had their own cutoff and k-meshes, with no correction. The electrons' responses are plain r²SCAN's. The spectrum is of independent electrons on a finer mesh, with the empty bands raised by HSE06's shift. Tauc's line is fitted where α is 30,000 to 200,000 per cm, and no gap is given where it ends well below the cells' lowest transitions. The index is at 633 nm, from ε∞ in a finite field, with that spectrum's dispersion.", "check_against_measurements": {"summary": "Against measurements on dense films and bulk glasses of oxides and oxynitrides, this method's mean error, and its root-mean-square error in a change, were: density 1% low and 5% (45 cases); Young's modulus 18% low and 21% (29 cases); index 1% high and 3% (34 cases); dielectric constant κ 3% low and 37% (76 cases); Tauc gap 13% low and 23% (31 cases, and 1 with no value). Over amorphous materials of all sorts, they were 1% high and 2% for 50 bond lengths, and 1% high and 13% for 53 coordination numbers. No formation energy or thermal conductivity was compared.", "properties": {"density": {"bar": "met", "least_change_taken_as_resolved": "12%"}, "Young's modulus": {"bar": "missed, with an error in a change of 21% (23% among films), against a bar of 11% and 64% for predicting no change", "least_change_taken_as_resolved": "26%"}, "refractive index": {"bar": "missed, with an error in a change of 4.1% among films, against a bar of 3.5% and 19% for predicting no change", "least_change_taken_as_resolved": "7%"}, "dielectric constant κ": {"bar": "missed, with an error in a change of 37% (45% among films), against a bar of 15% and 90% for predicting no change", "least_change_taken_as_resolved": "57%"}, "Tauc gap": {"bar": "missed, with an error in a change of 23%, against a bar of 9% and 39% for predicting no change", "least_change_taken_as_resolved": "26%"}, "mean bond length": {"bar": "missed, with an error in a change of 2.7% among films, against a bar of 2% and 22% for predicting no change", "least_change_taken_as_resolved": "4%"}, "mean coordination number": {"bar": "missed, with an error in a change of 13% (15% among films), against a bar of 10% and 69% for predicting no change", "least_change_taken_as_resolved": "17%"}}}, "known_limit": "In the comparison with measurements, five of nine films with much La or Zr had a calculated κ of 1.6 to 1.8 times the measured one, though two of LaLuO₃ had a third too little. So a rise in κ that comes from adding either may not be real.", "atoms_in_the_cell": {"Al": 8, "Hf": 4, "La": 18, "O": 61, "Si": 7}, "density_g_per_cm3": 5.354, "youngs_modulus_gpa": 93.738, "mean_coordination": 5.757, "mean_bond_length_angstrom": 2.227, "formation_energy_ev_per_atom": -3.545, "static_dielectric_constant": 15.037, "refractive_index": 1.874, "tauc_gap_ev": 5.857, "bulk_modulus_gpa": 85.905, "shear_modulus_gpa": 35.557, "electronic_dielectric_constant": 3.433, "hse06_gap_between_levels_at_gamma_ev": 5.325, "failures": [], "structure_from_the_learned_potential": {"cubic_cell_side_angstrom": 11.275, "positions_angstrom": {"Al": [[0.986, 2.467, 5.501], [9.076, 3.743, 10.156], [7.904, 1.104, 8.811], [0.751, 8.276, 3.133], [10.96, 10.115, 1.017], [9.395, 11.03, 4.321], [7.41, 6.365, 0.177], [7.228, 5.277, 5.147]], "Hf": [[2.914, 6.787, 9.245], [1.362, 11.151, 3.458], [6.576, 1.684, 5.192], [9.362, 6.08, 7.806]], "La": [[3.734, 0.267, 6.475], [6.644, 2.497, 0.752], [4.511, 7.508, 5.524], [5.461, 3.862, 7.522], [10.928, 6.175, 0.491], [8.805, 7.824, 3.465], [9.115, 8.788, 10.041], [5.465, 10.111, 10.425], [1.788, 10.052, 9.676], [0.629, 5.212, 3.925], [7.646, 9.667, 6.683], [9.31, 2.918, 6.413], [3.413, 7.192, 1.259], [0.214, 8.454, 6.353], [1.308, 3.281, 9.557], [10.822, 2.554, 2.013], [5.712, 10.25, 3.516], [3.747, 2.663, 3.415]], "O": [[6.809, 7.526, 10.136], [5.925, 6.348, 1.152], [2.342, 5.077, 8.155], [1.87, 3.973, 5.85], [5.678, 5.534, 5.93], [3.74, 2.452, 8.265], [5.947, 1.389, 3.34], [7.121, 5.802, 3.457], [4.476, 6.364, 3.285], [4.835, 6.083, 8.858], [7.323, 5.879, 8.203], [6.766, 8.53, 4.702], [0.038, 9.12, 10.877], [1.212, 9.448, 4.419], [3.314, 10.892, 0.06], [0.535, 0.988, 9.483], [0.6, 0.243, 1.552], [1.839, 8.105, 8.262], [10.692, 3.727, 10.957], [5.442, 1.472, 10.247], [5.94, 11.173, 5.902], [7.349, 3.538, 5.245], [7.431, 10.667, 9.062], [2.258, 6.552, 5.843], [0.391, 1.994, 7.11], [3.663, 8.288, 10.368], [3.354, 0.239, 2.674], [2.918, 2.226, 10.66], [1.38, 6.837, 2.289], [2.04, 5.959, 10.802], [10.969, 7.321, 4.293], [5.395, 4.045, 2.278], [4.695, 2.381, 5.648], [9.337, 8.167, 7.687], [6.759, 11.159, 0.936], [9.463, 4.104, 8.464], [7.865, 4.683, 11.108], [10.864, 3.144, 4.693], [10.848, 0.581, 3.917], [2.086, 1.232, 4.881], [0.518, 10.596, 7.514], [9.504, 9.528, 5.202], [2.067, 9.364, 1.982], [4.61, 9.345, 1.613], [3.793, 0.01, 8.899], [5.903, 8.213, 7.712], [7.101, 2.06, 7.517], [9.331, 10.621, 0.502], [0.051, 5.729, 6.941], [8.443, 0.852, 5.277], [8.747, 5.792, 5.83], [8.319, 10.485, 2.959], [10.662, 8.982, 2.301], [8.211, 2.188, 10.172], [10.424, 4.855, 2.258], [3.962, 9.68, 5.046], [8.673, 7.345, 0.905], [8.583, 1.584, 1.771], [9.859, 6.575, 9.728], [9.532, 0.805, 8.007], [1.693, 3.281, 2.772]], "Si": [[3.301, 10.337, 1.535], [1.635, 5.35, 6.729], [11.153, 0.712, 8.035], [5.749, 5.6, 2.601], [8.263, 0.009, 1.52], [6.217, 6.954, 8.686], [3.95, 1.546, 9.609]]}}, "structure_relaxed_by_dft": {"cubic_cell_side_angstrom": 11.26, "positions_angstrom": {"Al": [[0.984, 2.466, 5.484], [9.072, 3.738, 10.149], [7.895, 1.097, 8.808], [0.752, 8.272, 3.13], [10.953, 10.113, 1.006], [9.388, 11.022, 4.315], [7.396, 6.358, 0.177], [7.229, 5.282, 5.146]], "Hf": [[2.905, 6.775, 9.238], [1.366, 11.128, 3.449], [6.57, 1.689, 5.186], [9.354, 6.069, 7.803]], "La": [[3.729, 0.291, 6.466], [6.644, 2.496, 0.756], [4.502, 7.503, 5.508], [5.448, 3.862, 7.498], [10.912, 6.167, 0.505], [8.787, 7.811, 3.45], [9.099, 8.781, 10.029], [5.468, 10.063, 10.404], [1.797, 10.037, 9.65], [0.593, 5.216, 3.943], [7.624, 9.65, 6.669], [9.299, 2.906, 6.413], [3.402, 7.171, 1.259], [0.209, 8.441, 6.35], [1.302, 3.265, 9.567], [10.793, 2.554, 2.045], [5.702, 10.25, 3.506], [3.738, 2.658, 3.404]], "O": [[6.802, 7.51, 10.115], [5.908, 6.33, 1.142], [2.333, 5.065, 8.147], [1.854, 3.976, 5.826], [5.674, 5.543, 5.917], [3.738, 2.444, 8.246], [5.937, 1.393, 3.331], [7.113, 5.79, 3.452], [4.457, 6.328, 3.28], [4.821, 6.055, 8.846], [7.315, 5.844, 8.19], [6.744, 8.516, 4.687], [0.047, 9.116, 10.85], [1.211, 9.434, 4.421], [3.318, 10.864, 0.045], [0.532, 0.974, 9.469], [0.609, 0.256, 1.541], [1.845, 8.097, 8.243], [10.68, 3.732, 10.963], [5.456, 1.488, 10.227], [5.941, 11.168, 5.897], [7.337, 3.548, 5.27], [7.427, 10.638, 9.051], [2.255, 6.551, 5.828], [0.391, 1.996, 7.092], [3.677, 8.265, 10.348], [3.354, 0.243, 2.66], [2.919, 2.21, 10.644], [1.386, 6.829, 2.306], [2.026, 5.965, 10.804], [10.937, 7.324, 4.276], [5.397, 4.022, 2.27], [4.686, 2.394, 5.627], [9.338, 8.155, 7.691], [6.746, 11.114, 0.935], [9.481, 4.092, 8.459], [7.854, 4.675, 11.095], [10.835, 3.132, 4.682], [10.837, 0.585, 3.894], [2.078, 1.231, 4.864], [0.533, 10.585, 7.481], [9.491, 9.527, 5.209], [2.054, 9.355, 1.987], [4.602, 9.315, 1.616], [3.809, 0.003, 8.879], [5.895, 8.191, 7.701], [7.086, 2.047, 7.511], [9.322, 10.607, 0.495], [0.046, 5.734, 6.932], [8.438, 0.872, 5.254], [8.747, 5.81, 5.819], [8.308, 10.46, 2.963], [10.655, 8.976, 2.287], [8.217, 2.181, 10.161], [10.368, 4.869, 2.284], [3.953, 9.692, 5.049], [8.647, 7.359, 0.909], [8.572, 1.572, 1.781], [9.824, 6.551, 9.732], [9.514, 0.804, 7.983], [1.677, 3.295, 2.785]], "Si": [[3.3, 10.319, 1.527], [1.634, 5.346, 6.719], [11.14, 0.711, 8.012], [5.74, 5.582, 2.593], [8.249, 11.255, 1.519], [6.207, 6.926, 8.671], [3.961, 1.54, 9.593]]}}, "run_times": ["melt and quench on the learned potential PET-MAD-S 1.6 (with VASP's single points, to correct its pressure), 6 runs (98 to 100 atoms): 6,360 to 8,904 s each on 4 vCPUs (AMD EPYC).", "r²SCAN+rVV10 relaxation in VASP, 6 runs (98 to 100 atoms): 415 to 1,599 s each on 16 vCPUs (AMD EPYC, Intel Xeon).", "r²SCAN response to a field in VASP, 4 runs (98 to 100 atoms): 982 to 1,841 s each on 16 vCPUs (AMD EPYC, Intel Xeon).", "r²SCAN+rVV10 force constants in VASP, 4 runs (98 to 100 atoms): 721 to 1,273 s each on 16 vCPUs (AMD EPYC, Intel Xeon).", "r²SCAN+rVV10 elastic constants in VASP, 6 runs (98 to 100 atoms): 1,137 to 3,450 s each on 16 vCPUs (AMD EPYC, Intel Xeon).", "HSE06 levels in VASP, 4 runs (98 to 100 atoms): 229 to 399 s each on 16 vCPUs (AMD EPYC, Intel Xeon).", "r²SCAN optical spectrum in VASP, 4 runs (98 to 100 atoms): 582 to 848 s each on 16 vCPUs (AMD EPYC, Intel Xeon)."]}